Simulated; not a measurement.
{"formula": "Rh3Zn5", "space_group": "I4/mmm", "property": "Bader charges", "method": {"name": "r²SCAN, with Bader's analysis of the density", "program": "our DFT code", "known_error": "In our tests on over 100 crystals, our DFT code's and VASP's mean charges of an element differed by 0.01 e in the median, and by about 0.3 e at most, in perchlorates, where our DFT code's match a calculation with all the electrons."}, "notes": ["Sites are numbered by element in the order of the structure's list, and are given only where an element's atoms differ by 0.05 e or more.", "A Bader charge is not an oxidation state: in a salt it's usually smaller, and in an alloy it also counts how the atoms share the space.", "Our own script averages the atoms' charges, and gives any maximum of the density on a bond between two like atoms of a non-metal or metalloid to those atoms.", "Electrons between the atoms, as in an electride, count as an atom's unless the density has a maximum there."], "caution": "The crystal's structure or ground state is in some doubt; see the notes after the results.", "structure": {"cell": {"a": 4.259, "c": 11.795}, "sites": [["Rh", "2a", 0, 0, 0], ["Rh", "4e", 0, 0, 0.2529], ["Zn", "2b", 0, 0, 0.5], ["Zn", "8g", 0, 0.5, 0.1283]], "relaxed_in": "r²SCAN", "starting_structure": "a calculated one from the Alexandria database"}, "values": {"mean_charges_e": {"Rh": -0.59, "Zn": 0.35}, "charges_of_unlike_sites_e": {"Rh1": -0.64, "Rh2": -0.56, "Zn1": 0.25, "Zn2": 0.38}, "mean_basin_volumes_Å3": {"Rh": 16.7, "Zn": 11.4}}, "ground_state": {"method": "r²SCAN", "program": "our DFT code", "energy_above_hull_meV_per_atom": 25, "magnetic_order": "none"}, "notes_on_the_results": {"notes": ["The remaining notes are on the crystal's structure and ground state.", "The crystal's relaxation began in space group Fmmm with 8 atoms in the primitive cell, and ended within 0.03 Å of the higher symmetry of space group I4/mmm.", "Another structure of this formula, one from Alexandria in space group Cmmm, lies 22 meV per atom below the crystal."]}, "run_times": {"this_property": ["Our DFT code, r²SCAN single point with Bader charges (8 atoms, 864 k-points): 17 s on 4 vCPUs (AMD EPYC)."]}}